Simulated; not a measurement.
{"film": "amorphous In–Ga–Zn oxide (In:Ga:Zn = 2:2:1)", "defect": "one added H", "method": "Plane-wave PAW DFT in VASP 6.6.1, with the potentials In_d, Ga_d_GW, Zn, O and H, at 450 eV, in a periodic amorphous cell of about 72 metal atoms, made self-consistent at the one k-point (¼, ¼, ¼). Each run begins with a rough one in PBEsol, which in a charged cell gives a BRMIX warning, as it starts from neutral atoms. Every run is a single point at a structure that r²SCAN relaxed in our DFT code, in a cell that a learned potential had quenched. A defect's structure is a minimum from a search about one site. It needn't be the lowest there, nor its charge the stable one. The cell has one defect for about 100 O, and a uniform background cancels any charge. Its O are matched to the perfect film's by the least movement, which also names any vacant site, and a distance from the defect is from the nearest of that site and its H. r²SCAN and LAK are meta-GGAs, and HSE06 is a screened hybrid. A shift is a core electron's binding energy, as XPS sees it, less its element's mean in the perfect cell. An initial-state shift has no hole, and is that of the depth of r²SCAN's 1s level, for the metals too. A shift with the hole comes from the cost in total energy of taking an electron from one atom's O 1s, In 3d, Ga 2p or Zn 2p shell and out of the cell, while the valence electrons relax, without spin, and the atoms and the other core electrons are held. That cost less the 1s level's depth is set against its mean over eight O, or two atoms of that metal, drawn at random from the perfect cell, and the difference is added to the initial-state shift. A defect's cell is aligned with the perfect one on the levels of the half of the atoms that lie furthest from the defect. The atoms described are any hydroxyl's O, the nearest metal to any H on metal and, where electrons are trapped, the nearby metal or pair of metals whose spheres gain most s electrons in r²SCAN. Beside an H, those must also match the metals that hold the electrons in our DFT code. If that leaves no O or no metal, the most changed one is added, which is that within 4 Å whose 1s level the defect moves most, up or down. In, Ga and Zn count as bonded to O within 2.65, 2.35 and 2.5 Å, and to H within 2.45, 2.2 and 2.25, and H to O within 1.3.", "film's_making": "The film is modelled by 8 cubic, periodic and stoichiometric cells of 168 atoms, with no surface and no hydrogen of their own. A learned potential cooled each from a melt, at 10 K/ps from 1,900 to 700 K, at no pressure. r²SCAN relaxed the cells to zero pressure, though a cube keeps a shear stress of about 1 GPa, and aged them: it put a vacancy (neutral, and +2) or a proton at each O, or a hydride beside each metal atom, relaxed, undid that and relaxed again, and kept any form that was over 0.04 eV lower with no O–O or metal–metal bond. A wider search can still find lower ones. A sputtered or ALD film isn't made so, and its structure may differ.", "known_errors": "An initial-state shift can have the wrong sign beside a defect: in our first 450 or so defects, r²SCAN's hole added 0.4 to 1.0 eV at a hydroxyl, and took 0.3 to 1.0 eV from a metal with trapped electrons, 0.2 ± 0.1 from a hydride's metal and 0.1 ± 0.2 from an O beside a vacancy. Beside a charged defect that was alone, with no free carriers, the shifts would be roughly 0.2 eV higher for each positive charge and lower for each negative one, which can be 100% of them, and that isn't added. The few drawn atoms leave the zero of the shifts with a hole unsure by about 0.04 eV, or 8% of a shift of 0.5 eV. In five defects' cells, a cutoff of 600 eV or four k-points moved r²SCAN's shifts by at most 0.01 eV, or 2% of their mean size. Between gases, such shifts were within about 5% of those of PySCF with all electrons, though each metal had only two or three gases. No larger cell was tried, and no second code has repeated a film.", "lab_check": "Against hydroxyls' measured O 1s shifts in eight crystalline hydroxides and oxyhydroxides, r²SCAN's were 14% (0.16 eV) off on average, mostly too small, which passes our bar of 25%. LAK's and HSE06's were 12% off. In amorphous InGaZnO₄, ZnGa₂O₄ and ZnAl₂O₄, seven separations of O 1s from a metal's line, less the same in that metal's own oxide, were 92% (0.23 eV) off in r²SCAN, which misses that bar, though the sources themselves scatter by 0.1 to 0.3 eV. The shifts of metal–metal bonds in GaSe and InSe had the right sign and were 33% too small, but are too few for a test. No shift at a vacancy or a hydride was checked.", "series": "XPS shifts: added H atoms in amorphous In–Ga–Zn oxide (In:Ga:Zn = 2:2:1)", "cell": {"name": "cell 4, site 142", "atoms_with_no_defect": "In28 Ga28 Zn14 O98", "side_Å": 13.07, "film's_density_g/cm³": 5.88}, "charge": "−1", "hydrogen_is": "H on metal", "atoms_within_4_Å_of_the_defect_or_described_below,_by_their_numbers_in_this_cell,_xyz_in_Å": "H 168: 0.00 0.00 0.00; Ga 36: 0.64 1.06 0.98; In 1: -2.09 -0.72 -1.21; O 75: -2.49 0.53 0.35; O 78: 1.17 1.20 -2.13; O 82: 2.51 0.87 0.88; O 142: 0.19 0.75 2.76; O 167: 0.04 2.82 0.60; O 146: 1.62 -1.69 2.07; O 85: -1.23 -2.66 -1.30; Zn 67: -0.17 -1.21 3.03; Zn 62: -0.57 1.72 -2.75; In 13: -2.07 2.59 0.27; In 3: 2.97 1.07 -1.16; O 71: -1.55 0.07 -3.01; O 81: -0.83 -2.86 2.16; O 86: 2.98 -1.06 -1.91; Ga 35: 0.93 -3.31 1.67; O 113: -1.81 2.84 -1.80; Zn 56: -3.48 -0.36 1.82; Ga 37: -1.39 1.36 3.46", "about_this_form": ["This form came from a search for H on metal, which usually isn't the lowest at this charge: in r²SCAN a hydroxyl beside a metal–metal bond is often lower."], "atoms": [{"line": "O 1s of atom 167", "is": "the most changed O within 4 Å", "neighbours_(and_how_many_O_each_metal_has)": "Ga at 1.90 Å (3 O), In at 2.14 Å (5 O), In at 2.14 Å (5 O)", "from_the_defect_Å": 2.89, "in_the_perfect_film": "Ga at 1.84 Å (4 O), In at 2.13 Å (5 O), In at 2.15 Å (5 O)", "moved_from_there_Å": 0.19, "initial-state_shift_in_r²SCAN_eV": -0.24, "of_which_the_change_from_the_perfect_film_eV": -0.46, "shift_with_the_hole_eV": {"r²SCAN": -0.41, "LAK": -0.38, "HSE06": -0.42}}, {"line": "Ga 2p of atom 36", "is": "the nearest metal to an H on metal", "neighbours": "O at 1.86, 1.88 and 1.90 Å; H at 1.58 Å; nearest metal Zn at 3.08 Å", "from_the_defect_Å": 1.58, "in_the_perfect_film": "O at 1.80, 1.83, 1.84 and 1.93 Å; nearest metal Zn at 2.73 Å", "moved_from_there_Å": 0.98, "initial-state_shift_in_r²SCAN_eV": -0.21, "of_which_the_change_from_the_perfect_film_eV": -0.31, "shift_with_the_hole_eV": {"r²SCAN": -0.37, "LAK": -0.37, "HSE06": -0.42}}], "other_atoms_within_4_Å": {"columns": "the atom (and its neighbours), its distance from the defect in Å, its initial-state shift in r²SCAN, and the change in that from the perfect film, in eV", "rows": ["In 1 (4 O) 2.52 -0.07 0.04", "O 75 (In2Zn) 2.57 -0.41 -0.30", "O 78 (InGaZn) 2.71 -0.84 -0.05", "O 82 (In2GaZn) 2.79 -0.02 -0.10", "O 142 (Ga2Zn) 2.87 -0.25 -0.33", "O 146 (InGaZn) 3.13 -0.80 0.00", "O 85 (In2Ga) 3.20 0.26 0.00", "Zn 67 (5 O) 3.27 -0.37 0.01", "Zn 62 (4 O) 3.29 -0.30 0.09", "In 13 (5 O) 3.32 -0.33 -0.10", "In 3 (6 O) 3.36 -0.34 -0.05", "O 71 (In2Zn) 3.38 -0.59 0.07", "O 81 (Ga2Zn) 3.68 -0.06 0.04", "O 86 (In2Ga) 3.69 -0.60 0.02", "Ga 35 (4 O) 3.82 0.02 0.02", "O 113 (InGaZn) 3.82 -0.21 0.00", "Zn 56 (5 O) 3.95 -0.19 -0.12", "Ga 37 (4 O) 3.97 -0.23 -0.08"]}, "initial-state_shifts_in_r²SCAN_of_the_cell's_98_O": {"mean_change_from_the_perfect_film_of_the_11_within_4_Å_eV": -0.1, "greatest_eV": {"here": 0.85, "at_the_same_sites_in_the_perfect_film": 0.83}, "number_over_+0.8_eV": {"here": 1, "at_the_same_sites_in_the_perfect_film": 1}}, "rough_addition_to_the_shifts_beside_the_defect_if_it_were_alone,_with_no_background_or_free_carriers,_as_a_point_charge_in_the_film's_calculated_static_permittivity_eV": -0.2, "mean_seconds_for_one_hole_on_16_vCPUs,_with_the_last_two_starting_from_r²SCAN's_orbitals": {"the start in PBEsol": 253, "r²SCAN": 660, "LAK": 635, "HSE06": 2650}, "run_times": ["r²SCAN ground state, with core levels and field gradients, in VASP, 2 runs (168 to 169 atoms): 670 to 988 s each on 16 vCPUs (AMD EPYC).", "single points with a core hole in r²SCAN, then LAK, then HSE06, in VASP, 2 runs (169 atoms): 3,787 to 4,613 s each on 16 vCPUs (AMD EPYC, Intel Xeon).", "LAK ground state, with core levels and field gradients, in VASP (169 atoms): 681 s on 16 vCPUs (Intel Xeon).", "HSE06 ground state, with core levels and field gradients, in VASP (169 atoms): 3,109 s on 16 vCPUs (AMD EPYC)."]}